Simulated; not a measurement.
{"formula": "LiAcNH", "space_group": "P4/nmm", "property": "band gap under pressure", "method": {"name": "r²SCAN, from cells of slightly less and more volume with the shape and atoms relaxed, at 0 K", "program": "dft", "known_error": "In our tests of r²SCAN on nine mostly stiff crystals without moments, the gap's dE/d ln V was on average 1.0 eV from the measured one and its dE/dP 7 meV per GPa, though a soft crystal's error per GPa can be many times that."}, "notes": ["The slopes leave out spin–orbit coupling, which can change them.", "The remaining notes are on the crystal's structure and ground state.", "With spin–orbit coupling a gap in r²SCAN is usually too narrow, so it needn't be nearer the real one than the gap without."], "caution": "Some of these results are doubtful; see the notes after them.", "values": {"gap_slope_with_pressure_meV_per_GPa": -30.4, "gap_slope_with_log_volume_eV": 2.09, "least_direct_gap_slope_with_log_volume_eV": 0.62, "hydrostatic_bulk_modulus_GPa": 68.8}, "structure": {"origin_choice": 2, "cell": {"a": 3.859, "c": 7.743}, "sites": [["Li", "2c", 0.25, 0.25, 0.0931], ["Ac", "2c", 0.25, 0.25, 0.6743], ["N", "2c", 0.25, 0.25, 0.3552], ["H", "2a", 0.75, 0.25, 0]], "relaxed_in": "r²SCAN", "starting_structure": "a calculated one from the Alexandria database"}, "ground_state": {"method": "r²SCAN", "program": "dft", "energy_above_hull_meV_per_atom": 0, "band_gap_eV": 0.84, "band_gap_with_spin_orbit_eV": 0.7, "magnetic_order": "none"}, "notes_on_the_results": {"notes": ["With 2% less and more volume (steps of 0.02 in ln V), and the shape and atoms relaxed, the pressure changes by +1.44 and −1.32 GPa, which is a bulk modulus of 68.8 GPa. Each 1% of volume changes a by 0.28% and c by 0.43%.", "The r²SCAN gap changes by −43 meV when squeezed and by +41 meV when stretched, so dE/d ln V is 2.09 eV and dE/dP is −30.4 meV per GPa.", "The least direct gap changes by −13 meV when squeezed and by +12 meV when stretched, so its dE/d ln V is 0.62 eV and its dE/dP is −9.0 meV per GPa.", "A slope of under 1 eV in the volume is within the method's error, so even its sign is unsure.", "The remaining notes are on the crystal's structure and ground state.", "At its size, the gap in r²SCAN is typically 20 to 40% too narrow, by our tests, and can be under half the real one."]}, "run_times": {"this_property": ["r²SCAN relaxation in a fixed cell, 5 runs (8 atoms, 384 k-points): from 13 s (1 step) to 74 s (5 steps) on 4 vCPUs (Intel Xeon), summing to 3.2 min.", "r²SCAN single point with band energies, 3 runs (8 atoms, 192 k-points): from 6 s to 12 s (both of those: bands at 45 k-points) on 4 vCPUs (Intel Xeon), summing to 29 s.", "Together these used 15 vCPU-minutes."]}}